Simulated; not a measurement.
{"formula": "Ca2ZnN2", "space_group": "I4/mmm", "property": "point defect", "of": {"defect": "Zn on Ca's site"}, "method": {"name": "r²SCAN supercell at one k-point, searched from several starting structures in PBEsol, corrected for its size, and set against HSE06's band edges", "program": "VASP 6.6.1, with our DFT code for the band edges and the permittivity, and pydefect 0.10.1 for the correction", "known_error": "This sort of defect wasn't checked systematically, but donors' levels deeper than 0.1 eV were 0.4 eV from measured ones on average, and anion vacancies' 0.6 eV; formation energies were 0.5 eV off for Schottky and Frenkel pairs, nearly all in halides, and a like calculation of neutral oxygen vacancies was 0.8 eV off."}, "notes": ["Charges from +2 to −2 were calculated, in a supercell of 60 atoms whose images lie 10.1 Å apart. There, at one mean-value k-point, away from Γ, VASP relaxed 20 defect structures with PBEsol, and then, with r²SCAN, the best at each charge that the defect held. A relaxation stops, often at its first step in the second functional, once it is predicted to gain under 4 meV more in the first or 8 meV in the second, and that gain is counted. One that runs out of steps may have up to 50 meV left. The size correction (after Kumagai and Oba) uses a static permittivity of 14.0 to 14.1 by axis.", "N₂ is taken as no richer than at 1000 K and 1 bar, and all else is at 0 K.", "An electron that might trap itself beside it wasn't sought. Only the nearest neighbours are listed, so longer bonds may be left out."], "caution": "Some of these results are doubtful; see the notes after them.", "values": {"host_band_gap_eV": 1.65, "stable_charges": [0], "transition_levels": [], "formation_energy_with_fermi_level_at_valence_band_top_eV": {"+2": 2.89, "0": 2.05, "-2": 5.96}, "formation_energy_with_fermi_level_in_mid_gap_eV": 2.05, "growth_for_these_energies": {"favours_the_defect": "most", "chemical_potentials_from_elements_at_0_K_eV": {"Zn": -0.13, "Ca": -1.08}, "in_equilibrium_with": ["N₂ gas at 1000 K and 1 bar", "solid Ca₄Zn₅₁ from the Materials Project"]}, "opposite_growth": {"chemical_potentials_from_elements_at_0_K_eV": {"Zn": -0.48, "Ca": -0.9}, "in_equilibrium_with": ["solid Ca₃N₂ from the Materials Project"], "adds_to_formation_energy_eV": 0.54}}, "structure": {"cell": {"a": 3.571, "c": 12.503}, "sites": [["Ca", "4e", 0, 0, 0.3369], ["Zn", "2a", 0, 0, 0], ["N", "4e", 0, 0, 0.1456]], "relaxed_in": "r²SCAN", "starting_structure": "a measured one from the Crystallography Open Database"}, "ground_state": {"method": "r²SCAN", "program": "our DFT code", "energy_above_hull_meV_per_atom": 0, "magnetic_order": "none"}, "notes_on_the_results": {"notes": ["Aligned by the mean electrostatic potential, HSE06's valence-band top lies 0.48 eV below r²SCAN's, and its conduction-band bottom 0.15 eV above r²SCAN's, whose gap is 1.01 eV with the supercell's settings. Unless it is said below, a deep level stays put while those edges move, so its depth changes by that edge's shift.", "The defect is neutral at every Fermi level, with no level in the gap. No positive state was found to be stable in the gap (though the crossing (+2/0) lies only 0.42 eV inside the valence band). No negative state was found to be stable in the gap (though the crossing (0/−2) lies only 0.31 eV inside the conduction band).", "At a charge of 0, it has 3 N at 2.10 Å, where Ca had 5 N at 2.39 to 2.53 Å (of which 2 N are now 3.05 to 3.09 Å away), and lies 0.6 Å off the site.", "At a charge of −2 it or the atoms near it can rearrange, but the best such structure that was found misses being stable by 0.62 eV where it comes nearest: it has 4 N at 2.55 to 2.80 Å and 4 Zn at 2.66 to 2.77 Å, where Ca had 5 N at 2.39 to 2.53 Å (of which 1 N is now 3.36 Å away), and lies 0.8 Å off the site.", "With the Fermi level at the valence-band top, the formation energy is 3.26 eV at a charge of +1. By these runs that charge is never stable, and in a larger cell the defect may not keep it.", "The remaining notes are on the crystal's structure and ground state.", "At its size, the gap in r²SCAN is typically 20 to 40% too narrow, by our tests, and can be under half the real one."]}, "run_times": {"this_property": ["Our DFT code, r²SCAN single point (5 atoms, 147 k-points): 5 s on 4 vCPUs (AMD EPYC).", "Our DFT code, HSE06 single point with band energies (5 atoms, 243 k-points, bands at 4 k-points): 34 s on 16 vCPUs (AMD EPYC).", "Our DFT code, r²SCAN single point with band energies (5 atoms, 243 k-points, bands at 4 k-points): 5 s on 4 vCPUs (AMD EPYC).", "Our DFT code, r²SCAN DFPT Γ-point phonons, permittivity and Born charges with their ground state (5 atoms, 288 k-points, further k-points of its own for the field's response): 30 s on 4 vCPUs (Intel Xeon 6975P-C).", "pydefect, finite-size charge corrections, 20 runs: 2 to 3 s each on 4 vCPUs (Intel Xeon), summing to 46 s.", "Its runs, timed or not, include those on the perfect crystal, and any on an element, but not those behind its hull of competing phases."]}}